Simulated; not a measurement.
{"formula": "Mg3GaAl", "space_group": "Immm", "property": "optical response and colour of a metal", "method": {"name": "r²SCAN", "program": "dft", "known_error": "In our tests on 21 metals, its reflectance near 633 nm missed the measured one by 4 percentage points in the median, but by 19 to 28 in copper, TiN and AuAl₂, and in an earlier test by 38 in VN."}, "notes": ["The spectrum is that of independent particles, without local fields or spin–orbit coupling. The free electrons' damping isn't calculated, but taken as 0.1 eV. The transitions between bands are smeared by 0.1 eV, and their lifetimes, which would smooth peaks and dips, are left out.", "A reflectance is a flat surface's at normal incidence, and the colour is that of its mirror reflection in daylight. They and ε are means over polarisations. The film is free-standing and has that mean ε, and the sunlight is AM1.5G. The sphere is far smaller than the wavelength, and a value for a range is a mean over photon energy.", "The lowest plasmon is taken as the first energy at which ε₁ rises through zero with an ε₂ under 2, or under 5 if that zero is sharp. The strongest peak of energy loss can lie far higher. Over 8 eV ε₁ often grazes zero, so the plasmon can be many eV wide, and another zero could have counted. Its energy hasn't been tested against measurement."], "caution": "The crystal's structure or ground state is in some doubt; see the notes after the results.", "structure": {"cell": {"a": 5.523, "b": 8.356, "c": 8.76}, "sites": [["Mg", "4e", 0.2528, 0, 0], ["Mg", "8l", 0, 0.3198, 0.1785], ["Ga", "4i", 0, 0, 0.2695], ["Al", "4h", 0, 0.1891, 0.5]], "relaxed_in": "r²SCAN", "starting_structure": "a calculated one from the Alexandria database"}, "values": {"unscreened_plasma_energy_of_free_electrons_eV": 5.3, "least_unscreened_plasma_energy_over_polarisations_eV": 4.31, "polarisation_of_plasmon_and_onset": "along a", "lowest_plasmon_eV": 12.83, "interband_onset_eV": null, "reflectance_percent": {"450 nm": 78, "550 nm": 77, "633 nm": 76, "650 nm": 76}, "permittivity_at_633_nm": {"ε1": -24, "ε2": 33}, "interband_ε2": {"0.5 eV": 99, "0.75 eV": 64, "1 eV": 62, "1.25 eV": 54, "1.5 eV": 52, "2 eV": 31, "3 eV": 10, "5 eV": 1.9}, "plasmonic_quality_−ε1/ε2_at_633_nm": 0.74, "colour_CIELAB": {"L*": 90, "a*": 0, "b*": -1, "C*": 1}, "sunlight_absorbed_by_an_opaque_piece_percent": 23, "daylight_through_a_10_nm_film_percent": 12, "width_of_hyperbolic_range_eV": 0.0, "absorption_of_a_small_sphere_in_water_um2_per_um3": {"400 to 700 nm": 7.7, "700 to 1350 nm": 2.4}, "mean_interband_ε2_from_800_to_2500_nm": 62}, "ground_state": {"method": "r²SCAN", "program": "dft", "energy_above_hull_meV_per_atom": 69, "magnetic_order": "none"}, "notes_on_the_results": {"notes": ["The free electrons' plasma energy is 5.30 eV (6.0 along a, 4.3 along b and 5.5 along c). The plasmon is given for light polarised along a, where the crystal conducts best. With the transitions between bands, the lowest plasmon lies at 12.83 eV, where that polarisation's ε₁ rises through zero and ε₂, with the free electrons' part, is 0.11.", "For light polarised along a, the ε₂ of the transitions between bands is already over 1 at 0.3 eV, the lowest energy that is looked at, so no onset is given. A clear window, in which it stays under 1 just above the plasmon, is looked for only where the plasmon lies under 5 eV.", "At 633 nm, depending on the polarisation, it reflects 77% along a, 76% along b and 75% along c, a contrast of 3 points by the unrounded values.", "The absorption of a small sphere of it in water has no strong, clear peak between 0.5 and 5 eV, but rises to 99 μm² per μm³ by 5 eV. The sphere's plasmon needs ε₁ near −3.5 and a small ε₂.", "From 0.71 eV to 1.24 eV, ε₁ is negative for one polarisation and positive for another. But to count as hyperbolic it has to be larger in size than ε₂ in both, and no such range is 0.05 eV wide. Within that stretch it comes nearest at 0.84 eV, where ε is −36 + 79i along a, 13 + 74i along b and −33 + 57i along c.", "The remaining notes are on the crystal's structure and ground state.", "The crystal's relaxation moved far from the starting structure.", "The crystal's relaxation began in space group P-1 with 10 atoms in the primitive cell, and ended within 0.03 Å of the higher symmetry of space group Immm."]}, "run_times": {"this_property": ["r²SCAN single point with independent-particle optics (10 atoms, 392 k-points, 108 bands, k·p interpolation between the k-points): 79 s on 16 vCPUs (Intel Xeon)."]}}